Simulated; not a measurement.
{"formula": "LiTiCoGe", "space_group": "F-43m", "property": "refractive index and optical absorption", "method": {"name": "r²SCAN by independent particles, moved to HSE06's gap, without excitons, local fields, phonons or spin–orbit coupling", "program": "our DFT code", "known_error": "In our tests on 54 crystals with direct gaps over 1.2 eV, it missed the refractive index measured below the gap by 3% on average, while Abbe numbers were about a quarter too high, and absorption near the edge was often only half the measured."}, "notes": ["The onsets share the error of HSE06's gap. In our tests on eight compounds of Cr, Fe, Co or Ni without moments, HSE06's gap was always wider than the measured one, by 0.5 to 2.3 eV, about as much as it lay above plain r²SCAN's.", "The remaining notes are on the crystal's structure and ground state.", "In an intermetallic compound, boride, carbide or silicide of a transition metal, the gap in r²SCAN can be too wide as well as too narrow."], "caution": "Some of these results are doubtful; see the notes after them.", "structure": {"cell": {"a": 5.785}, "sites": [["Li", "4a", 0, 0, 0], ["Ti", "4c", 0.25, 0.25, 0.25], ["Co", "4b", 0.5, 0.5, 0.5], ["Ge", "4d", 0.75, 0.75, 0.75]], "relaxed_in": "r²SCAN", "starting_structure": "a calculated one from the Open Quantum Materials Database"}, "values": {"refractive_index_at_long_wavelengths": 4.19, "electronic_permittivity": 17.6, "refractive_index_at_589_nm": 5.6, "abbe_number": null, "onset_of_direct_absorption_at_1_per_μm_eV": 2.35, "onset_above_band_gap_eV": 0.5, "onset_of_direct_absorption_at_10_per_μm_eV": 2.4, "direct_absorption_at_589_nm_per_μm": 0, "efficiency_of_an_ideal_solar_cell_0.5_μm_thick_by_direct_absorption_percent": 11.6}, "ground_state": {"method": "r²SCAN", "program": "our DFT code", "energy_above_hull_meV_per_atom": 0, "magnetic_order": "none"}, "repeats": [{"of": "an absorption spectrum", "report": ["Where the record gives no value, any figure that this repeat has for it isn't a value either.", "Optical spectrum by independent particles, in VASP with r²SCAN, on the structure that r²SCAN relaxed in our DFT code, without excitons, local fields, phonons or spin–orbit coupling. It takes from our DFT code what the highest bands add to ε₁. VASP's own direct gap at our DFT code's k-point is 1.84 eV, against 1.83 in our DFT code. VASP's spectrum is moved to the first run's gaps in HSE06, which weren't repeated here.", "It gives: photon energy at which absorption reaches 1 per μm, 2.35 eV; height of the onset of absorption above the band gap, 0.50 eV; absorption coefficient at 589 nm, 0.00 per μm; spread of the onset of absorption between polarisations, 0.00 eV; refractive index at 589 nm, 5.60; birefringence at 589 nm, 0.000; electronic permittivity by independent particles, 17.61; long-wave birefringence by independent particles, 0.000; limiting solar efficiency of a film 500 nm thick, 11.6%.", "Its Kane energy, 0.61 eV, doesn't describe the edge, since other k-points absorb strongly just above the gap."]}], "notes_on_the_results": {"notes": ["Every transition is moved up by 0.51 eV, which makes the least direct gap 2.35 eV, as in HSE06. The band gap in HSE06 is 1.85 eV, and without phonons nothing is absorbed between the two.", "The transition across r²SCAN's least direct gap, at W, is weak: its Kane energy 2|p|²/m is 0.61 eV, as a mean over polarisations. The first transition at that point whose mean Kane energy is 1 eV or more lies 0.53 eV higher. But absorption is strong just above that gap, so the transition across the least direct gap doesn't describe the edge.", "Up to 9 eV, the mean ε₂, smoothed by 0.1 eV, has 5 peaks, of which the lowest in energy and the most prominent are 44 at 2.6 eV, 22 at 3.7 eV, 20 at 4.3 eV and 14 at 6.0 eV.", "The index rises by 2.2863 from 656 to 486 nm, for an Abbe number of 2.0, which doesn't count, since the crystal absorbs at or near those wavelengths.", "Sunlight (AM1.5G) offers 18.3 mA/cm² above the band gap of 1.85 eV, of which a film 500 nm thick on a mirror, with no reflection at its front, absorbs 8.2 by direct transitions. With only the radiative loss of a perfect absorber with that gap, a film's efficiency would be 11.6%. With so indirect a gap a real film also absorbs with a phonon's help, as silicon does, and could be far more efficient."]}, "run_times": {"this_property": ["Our DFT code, HSE06 single point with band energies (4 atoms, 7×7×7 k-mesh, bands at 4 k-points): 7 s on 16 vCPUs (Intel Xeon 6975P-C).", "Our DFT code, r²SCAN single point with independent-particle optics (4 atoms, 7×7×7 k-mesh, 45 bands, k·p interpolation between the k-points): 13 s on 4 vCPUs (AMD EPYC).", "Our DFT code, r²SCAN single point with independent-particle optics (4 atoms, 7×7×7 k-mesh, 1 k-point for the optics, 17 empty bands): 4 s on 4 vCPUs (AMD EPYC).", "Together these used 3.0 vCPU-minutes."]}}